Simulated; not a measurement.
{"material": "amorphous Si₅₉Al₃₆P₅ oxide", "family": "silicate glasses and oxynitrides", "design": {"base": "Si", "second": "Al", "second_percent": 36, "third": "P", "third_percent": 5, "fourth": null, "fourth_percent": 0, "nitrogen": 0}, "nominal_atomic_percent": {"Al": 12.65, "O": 64.85, "P": 1.76, "Si": 20.74}, "method": "One cell of this glass, which learned potentials quenched from the melt and DFT then relaxed. One cell's values scatter about the glass's. Springs kept the hot anions from pairing. So fast a quench leaves more disorder than a real glass has, and the composition may really crystallise or unmix. VASP then calculated the cells in r²SCAN+rVV10 at one k-point, without spin. A cell counts as relaxed if no force is over 0.15 eV/Å. A learned potential proposes how the ions follow a strain or a field, and directions in which it slides are pinned. That can leave one cell's modulus a fifth too high. The moduli are Voigt's averages, an upper bound. Neighbours are counted within 1.32 times the cation's usual distance to its three nearest anions, and their means are over the cations. The mean bond length averages each kind of bond's median. The formation energy is from the elements' crystals and molecules, whose runs had their own cutoff and k-meshes, with no correction. The electrons' responses are plain r²SCAN's. The spectrum is of independent electrons on a finer mesh, with the empty bands raised by HSE06's shift. Tauc's line is fitted where α is 30,000 to 200,000 per cm, and no gap is given where it ends well below the cells' lowest transitions. The index is at 633 nm, from ε∞ in a finite field, with that spectrum's dispersion.", "check_against_measurements": {"summary": "Against measurements on dense films and bulk glasses of oxides and oxynitrides, this method's mean error, and its root-mean-square error in a change, were: density 1% low and 5% (45 cases); Young's modulus 18% low and 21% (29 cases); index 1% high and 3% (34 cases); dielectric constant κ 3% low and 37% (76 cases); Tauc gap 13% low and 23% (31 cases, and 1 with no value). Over amorphous materials of all sorts, they were 1% high and 2% for 50 bond lengths, and 1% high and 13% for 53 coordination numbers. No formation energy or thermal conductivity was compared.", "properties": {"density": {"bar": "met", "least_change_taken_as_resolved": "12%"}, "Young's modulus": {"bar": "missed, with an error in a change of 21% (23% among films), against a bar of 11% and 64% for predicting no change", "least_change_taken_as_resolved": "26%"}, "refractive index": {"bar": "missed, with an error in a change of 4.1% among films, against a bar of 3.5% and 19% for predicting no change", "least_change_taken_as_resolved": "7%"}, "dielectric constant κ": {"bar": "missed, with an error in a change of 37% (45% among films), against a bar of 15% and 90% for predicting no change", "least_change_taken_as_resolved": "57%"}, "Tauc gap": {"bar": "missed, with an error in a change of 23%, against a bar of 9% and 39% for predicting no change", "least_change_taken_as_resolved": "26%"}, "mean bond length": {"bar": "missed, with an error in a change of 2.7% among films, against a bar of 2% and 22% for predicting no change", "least_change_taken_as_resolved": "4%"}, "mean coordination number": {"bar": "missed, with an error in a change of 13% (15% among films), against a bar of 10% and 69% for predicting no change", "least_change_taken_as_resolved": "17%"}}}, "atoms_in_the_cell": {"Al": 13, "O": 64, "P": 1, "Si": 21}, "density_g_per_cm3": 2.429, "youngs_modulus_gpa": 66.034, "mean_coordination": 4.086, "mean_bond_length_angstrom": 1.683, "formation_energy_ev_per_atom": -2.992, "static_dielectric_constant": 6.276, "refractive_index": 1.515, "tauc_gap_ev": 6.331, "bulk_modulus_gpa": 47.989, "shear_modulus_gpa": 25.984, "electronic_dielectric_constant": 2.267, "hse06_gap_between_levels_at_gamma_ev": 5.572, "failures": [], "structure_from_the_learned_potential": {"cubic_cell_side_angstrom": 11.09, "positions_angstrom": {"Al": [[3.042, 0.955, 9.213], [9.505, 6.55, 0.114], [10.251, 2.517, 1.581], [9.713, 7.603, 3.21], [10.971, 5.791, 9.091], [3.692, 2.791, 0.668], [7.244, 3.101, 8.336], [10.209, 6.192, 5.666], [9.442, 4.2, 7.094], [8.435, 4.86, 2.463], [11.078, 3.014, 4.514], [6.942, 3.315, 0.706], [11.03, 8.974, 9.725]], "O": [[1.167, 2.194, 5.446], [6.049, 10.956, 3.429], [6.975, 2.145, 4.249], [2.611, 6.396, 0.207], [8.445, 0.374, 6.147], [2.231, 8.255, 4.534], [10.361, 5.827, 7.418], [11.085, 6.936, 4.354], [6.222, 6.619, 9.105], [4.327, 5.792, 2.334], [8.086, 3.186, 6.279], [10.708, 11.015, 2.048], [10.384, 2.408, 10.957], [8.91, 9.049, 2.706], [7.308, 9.829, 7.787], [0.39, 8.468, 2.591], [3.47, 2.584, 9.912], [8.064, 7.348, 10.87], [8.113, 4.352, 4.1], [11.015, 0.359, 6.779], [2.271, 0.357, 10.67], [6.836, 8.891, 4.946], [1.187, 9.276, 8.571], [9.733, 4.989, 10.307], [5.896, 0.062, 6.08], [10.391, 4.421, 5.497], [8.398, 0.605, 2.605], [9.45, 6.277, 1.973], [3.673, 1.355, 1.563], [9.488, 9.529, 9.225], [4.353, 10.089, 0.516], [6.402, 1.968, 1.676], [8.36, 7.435, 7.942], [7.866, 4.884, 7.904], [2.261, 1.191, 7.707], [2.72, 4.037, 1.328], [7.817, 3.188, 10.175], [5.266, 3.606, 0.008], [2.094, 6.883, 8.616], [2.108, 10.767, 5.525], [0.138, 3.156, 2.8], [6.171, 9.074, 10.101], [10.139, 10.509, 4.448], [1.878, 6.248, 2.708], [7.137, 1.396, 8.149], [9.459, 2.224, 4.451], [3.69, 8.652, 9.484], [6.596, 6.565, 6.252], [1.209, 4.807, 9.591], [4.325, 9.553, 4.72], [6.494, 6.786, 3.429], [8.702, 3.395, 1.565], [4.539, 0.017, 9.138], [6.85, 4.986, 1.651], [10.741, 7.215, 10.103], [8.74, 6.982, 4.742], [5.579, 3.54, 8.353], [0.401, 9.398, 0.193], [2.192, 10.288, 1.993], [5.711, 7.142, 0.706], [9.705, 3.154, 8.453], [3.128, 8.686, 6.905], [3.872, 5.137, 9.409], [9.63, 9.181, 6.62]], "P": [[8.175, 2.956, 4.772]], "Si": [[2.883, 5.593, 1.598], [0.7, 9.849, 1.634], [2.925, 9.395, 5.477], [4.606, 3.731, 9.555], [5.823, 6.238, 2.026], [9.843, 10.684, 6.022], [1.418, 0.907, 6.39], [8.687, 9.018, 7.965], [3.132, 11.088, 0.901], [9.451, 10.537, 2.993], [5.793, 10.152, 4.818], [2.465, 5.79, 9.778], [2.532, 8.45, 8.391], [7.143, 0.206, 7.124], [9.484, 3.36, 10.043], [6.888, 1.128, 2.917], [7.164, 6.362, 7.806], [7.087, 7.301, 4.875], [6.547, 7.552, 10.448], [1.316, 7.475, 3.539], [4.714, 9.794, 10.044]]}}, "structure_relaxed_by_dft": {"cubic_cell_side_angstrom": 11.09, "positions_angstrom": {"Al": [[3.049, 0.961, 9.21], [9.512, 6.534, 0.112], [10.221, 2.478, 1.59], [9.71, 7.603, 3.207], [10.97, 5.79, 9.087], [3.711, 2.797, 0.671], [7.261, 3.103, 8.334], [10.213, 6.191, 5.664], [9.434, 4.201, 7.09], [8.44, 4.853, 2.46], [11.078, 3.014, 4.507], [6.947, 3.322, 0.705], [11.029, 8.973, 9.729]], "O": [[1.177, 2.187, 5.424], [6.056, 10.955, 3.431], [6.983, 2.141, 4.253], [2.617, 6.409, 0.202], [8.434, 0.371, 6.142], [2.216, 8.249, 4.551], [10.36, 5.829, 7.418], [11.078, 6.931, 4.346], [6.212, 6.623, 9.108], [4.325, 5.794, 2.337], [8.069, 3.194, 6.279], [10.71, 11.025, 2.048], [10.362, 2.375, 10.965], [8.907, 9.05, 2.707], [7.303, 9.826, 7.785], [0.384, 8.476, 2.595], [3.49, 2.58, 9.916], [8.069, 7.32, 10.863], [8.115, 4.344, 4.092], [11.012, 0.372, 6.772], [2.286, 0.35, 10.669], [6.843, 8.896, 4.95], [1.194, 9.279, 8.582], [9.746, 4.976, 10.309], [5.885, 0.058, 6.082], [10.385, 4.419, 5.496], [8.406, 0.621, 2.607], [9.449, 6.272, 1.971], [3.667, 1.364, 1.574], [9.487, 9.526, 9.231], [4.367, 10.1, 0.525], [6.396, 1.976, 1.672], [8.354, 7.442, 7.939], [7.868, 4.895, 7.904], [2.267, 1.196, 7.704], [2.721, 4.044, 1.306], [7.81, 3.197, 10.176], [5.272, 3.623, 0.01], [2.104, 6.889, 8.616], [2.108, 10.76, 5.528], [0.115, 3.152, 2.789], [6.187, 9.078, 10.113], [10.137, 10.52, 4.443], [1.871, 6.254, 2.698], [7.141, 1.397, 8.152], [9.461, 2.224, 4.474], [3.706, 8.654, 9.491], [6.582, 6.567, 6.256], [1.209, 4.809, 9.592], [4.326, 9.542, 4.713], [6.496, 6.783, 3.437], [8.689, 3.385, 1.563], [4.547, 0.019, 9.142], [6.852, 4.987, 1.652], [10.736, 7.214, 10.099], [8.741, 6.982, 4.751], [5.595, 3.545, 8.353], [0.393, 9.399, 0.198], [2.194, 10.288, 1.993], [5.713, 7.145, 0.711], [9.676, 3.144, 8.449], [3.148, 8.699, 6.915], [3.874, 5.136, 9.401], [9.635, 9.186, 6.621]], "P": [[8.174, 2.957, 4.775]], "Si": [[2.883, 5.597, 1.594], [0.7, 9.854, 1.636], [2.927, 9.388, 5.477], [4.618, 3.736, 9.554], [5.824, 6.236, 2.032], [9.84, 10.691, 6.017], [1.421, 0.909, 6.384], [8.687, 9.022, 7.966], [3.139, 0.003, 0.911], [9.447, 10.539, 2.988], [5.792, 10.15, 4.815], [2.467, 5.791, 9.775], [2.543, 8.455, 8.397], [7.133, 0.206, 7.126], [9.48, 3.345, 10.049], [6.886, 1.133, 2.914], [7.16, 6.368, 7.81], [7.088, 7.302, 4.882], [6.551, 7.55, 10.454], [1.312, 7.477, 3.538], [4.729, 9.797, 10.052]]}}, "run_times": ["melt and quench on the learned potential PET-MAD-S 1.6 (with VASP's single points, to correct its pressure), 6 runs (97 to 99 atoms): 5,275 to 6,835 s each on 4 vCPUs (AMD EPYC).", "r²SCAN+rVV10 relaxation in VASP, 6 runs (97 to 99 atoms): 232 to 835 s each on 16 vCPUs (AMD EPYC, Intel Xeon).", "r²SCAN response to a field in VASP, 4 runs (97 to 99 atoms): 688 to 1,645 s each on 16 vCPUs (AMD EPYC).", "r²SCAN+rVV10 force constants in VASP, 4 runs (97 to 99 atoms): 328 to 751 s each on 16 vCPUs (AMD EPYC, Intel Xeon).", "r²SCAN+rVV10 elastic constants in VASP, 6 runs (97 to 99 atoms): 708 to 1,402 s each on 16 vCPUs (AMD EPYC, Intel Xeon).", "HSE06 levels in VASP, 4 runs (97 to 99 atoms): 106 to 217 s each on 16 vCPUs (AMD EPYC, Intel Xeon).", "r²SCAN optical spectrum in VASP, 4 runs (97 to 99 atoms): 352 to 527 s each on 16 vCPUs (AMD EPYC, Intel Xeon).", "r²SCAN response to a field in VASP (again, by damped steps, as the Born charges had missed their sum rule) (97 atoms): 1,147 s on 16 vCPUs (Intel Xeon)."]}